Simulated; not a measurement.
{"formula": "Cr3Ti2O12", "space_group": "Pbcn", "property": "relaxed structure and formation energy", "method": {"name": "r²SCAN+U (U = 1 eV on Cr and 1.4 eV on Ti)", "program": "dft", "known_error": "On oxides and halides with a U in our tests, it missed measured formation enthalpies by 0.03 eV per atom and volumes by 1% on average. Its competing phases and elements may have used any of our builds. Put on one zero, their energies agreed within 0.13 meV per atom in nine of ten, but about one magnetic run in fifty ended in another state."}, "notes": ["The hull is built from a list of measured and predicted phases of these elements, in the same method. Most of those were relaxed by a learned potential and then loosely by DFT, which in a few left the potential's cell as it was.", "The energies of the metals with a U, and of O₂, F₂ and Cl₂, each have a shift that is fitted to measured formation enthalpies.", "A label such as Cr1 counts that element's sites, in the structure's order.", "The formation energy is relative to Cr's fitted energy, Ti's fitted energy and O₂'s fitted energy.", "Its gap is called direct or indirect in the zone of the magnetic cell, which is twice as large as the crystal's primitive cell and folds its bands.", "r²SCAN+U can choose the wrong magnetic order, or give one to a crystal that really has none."], "caution": "Some of these results are doubtful; see the notes after them.", "values": {"formation_energy_eV_per_atom": -2.208, "energy_above_hull_meV_per_atom": 61, "band_gap_eV": 0.94, "gap_is_direct": true, "least_direct_gap_eV": 0.94, "density_g_per_cm3": 2.9, "volume_Å3_per_atom": 14.95, "magnetic_order": "antiferromagnetic", "kind_of_order_is_decided_in_this_method": true, "net_moment_μB_per_formula_unit": 0.0, "dimensions_of_bonding": 3, "is_polar": false, "nearest_neighbours_Å": {"Cr–O": 1.63, "Ti–O": 1.8}, "neighbours": {"Cr1": "4 O at 1.74 Å [CrO₄ tetrahedron, angles 106 to 113°]", "Cr2": "4 O (3 at 1.63 and 1 at 1.66 Å) [CrO₄ tetrahedron]", "Ti": "6 O at 1.80 to 2.12 Å [TiO₆ octahedron, uneven bonds, angles 83 to 97°]", "O1, O2 and O6": "1 Cr at 1.63 to 1.74 Å and 1 Ti at 1.82 to 2.03 Å (Cr–O–Ti 145 to 173°)", "O3": "1 Cr at 1.74 Å and 1 Ti at 1.80 Å (Cr–O–Ti 168°)", "O4 and O5": "1 Cr at 1.63 Å and 1 Ti at 2.08 to 2.12 Å (Cr–O–Ti 138 to 154°)"}, "shortest_distances_of_other_pairs_Å": {"Cr–Ti": 3.42}, "lowest_mixture_of_other_formulas": [{"formula": "Cr5O12", "space_group": "Pbcn", "share_of_atoms": 0.6, "formation_energy_eV_per_atom": -1.84, "structure_is_from": "the Materials Project"}, {"formula": "TiO2", "space_group": "I4_1/amd", "share_of_atoms": 0.353, "formation_energy_eV_per_atom": -3.301, "structure_is_from": "the Materials Project"}, {"formula": "O2", "share_of_atoms": 0.047}], "energy_above_that_mixture_meV_per_atom": 61}, "structure": {"cell": {"a": 12.404, "b": 9.016, "c": 9.088}, "sites": [["Cr", "4c", 0, 0.0314, 0.25], ["Cr", "8d", 0.1439, 0.3973, 0.6142], ["Ti", "8d", 0.1204, 0.2341, 0.962], ["O", "8d", 0.0224, 0.335, 0.5828], ["O", "8d", 0.0947, 0.0851, 0.831], ["O", "8d", 0.0658, 0.1428, 0.1221], ["O", "8d", 0.1488, 0.4249, 0.0842], ["O", "8d", 0.1765, 0.3655, 0.7848], ["O", "8d", 0.2293, 0.3124, 0.5009]], "relaxed_in": "r²SCAN+U (U = 1 eV on Cr and 1.4 eV on Ti)", "before_relaxation": {"source": "a calculated one from the Materials Project", "space_group": "Pbcn", "cell": {"a": 12.796, "b": 9.148, "c": 9.178}, "sites": [["Cr", "4c", 0, 0.0352, 0.25], ["Cr", "8d", 0.1425, 0.3907, 0.6036], ["Ti", "8d", 0.1192, 0.2347, 0.9716], ["O", "8d", 0.0241, 0.3346, 0.5552], ["O", "8d", 0.0807, 0.0803, 0.8579], ["O", "8d", 0.0805, 0.1505, 0.1426], ["O", "8d", 0.1528, 0.43, 0.0823], ["O", "8d", 0.1626, 0.3491, 0.7769], ["O", "8d", 0.2321, 0.309, 0.4945]]}}, "notes_on_the_results": {"notes": ["DFT reaches this structure both by itself and after a learned potential has taken the relaxation's first steps. No distortion of lower symmetry was looked for, except any that an order of spins or orbitals brings, so the crystal may be unstable against one.", "Through its 4 O, each Cr shares corners with 4 Ti. Through its 6 O, Ti shares corners with 6 Cr.", "The TiO₂ in the mixture lies 8 meV per atom below its usual form, which is in space group P4_2/mnm (COD 9001681).", "No other structure of this formula was found to lie lower.", "Occupations of the d shells' natural orbitals, out of 1 for each spin, with U = 1 eV on Cr and 1.4 eV on Ti: Cr1, majority 0.93, 0.92, 0.36, 0.35, 0.34 and minority 0.30, 0.29 × 2, 0.21, 0.20; Cr2, 0.44 × 2, 0.43 × 2, 0.41 in both spins; Ti, majority 0.28, 0.25, 0.20 × 2, 0.16 and minority 0.28, 0.25, 0.20, 0.18, 0.15.", "The electrons with a U may settle in several states, and this is the lowest that a search found in this cell.", "In our tests on oxides of tetravalent or pentavalent Cr, so narrow a gap in r²SCAN with a U was typically a quarter of HSE06's. So it may be several times too narrow, though the only one that we could set against measurement was too wide."]}, "run_times": {"relaxation_and_ground_state": ["The learned potential PET-OMat, first guess at the structure, which DFT may not use (68 atoms): 11 s on 4 vCPUs (Intel Xeon).", "r²SCAN+U single point, 4 runs (68 atoms, spin-polarised): from 62 s (8 k-points) to 2.3 min (36 k-points) on 4 vCPUs, summing to 5.8 min.", "r²SCAN+U single point, 4 runs: from 70 s (68 atoms, 96 k-points) to 3.0 min (68 atoms, 64 k-points, spin-polarised) on 16 vCPUs, summing to 7.4 min.", "r²SCAN+U single point, 2 runs (spin-polarised): 5 s (68 atoms, 8 k-points) and 5 s (136 atoms, 4 k-points, light settings) on one H100 GPU.", "r²SCAN+U search for the lowest filling of the orbitals, 2 runs (68 atoms, 4 k-points, spin-polarised, light settings): 9.4 to 11 min each on 4 vCPUs (Intel Xeon Platinum 8488C).", "r²SCAN+U search for the lowest filling of the orbitals (136 atoms, 2 k-points, spin-polarised, light settings): 1.8 min on 16 vCPUs (AMD EPYC).", "r²SCAN+U relaxation, 4 runs (68 atoms): from 40 s (36 k-points, 3 steps) to 2.6 min (24 k-points, spin-polarised, 9 steps) on 16 vCPUs (AMD EPYC), summing to 5.6 min.", "r²SCAN+U single point, 18 runs: from 15 s (68 atoms, 24 k-points, light settings) to 9.3 min (136 atoms, 24 k-points, spin-polarised) on 16 vCPUs, summing to 33 min.", "r²SCAN+U single point with band energies, 4 runs (136 atoms, 24 k-points, spin-polarised): from 6.2 min (bands at 8 k-points) to 34 min (bands at 50 k-points) on 16 vCPUs, summing to 62 min.", "r²SCAN+U single point with band energies (136 atoms, 24 k-points, bands at 6 k-points, spin-polarised): 12 s on one H100 GPU.", "Together these used 31 vCPU-hours and 22 s of an H100."]}}